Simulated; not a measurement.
{"formula": "PuPtIn", "space_group": "P-62m", "property": "orbital make-up of the electronic states", "method": {"name": "r²SCAN, with Löwdin's projections of the states", "program": "our DFT code", "known_error": "In our tests on 61 crystals, our DFT code and VASP agreed within 0.05 eV on a centre and 1 point on a share nine times in ten, but another choice of orbitals often changes a share by 10 to 60% of itself, and typically moves a centre by 0.1 eV, or by 0.3 for an early metal's d and 0.7 for a metal's p."}, "notes": ["Our DFT code projects the states on free atoms' orbitals, made orthogonal by Löwdin's method, and our own script averages over energy, so counts and shares are approximate.", "A shell's centre is the mean energy of the middle 80% of its filled states, over all its element's atoms, and its marks are the means around their 10% and 90% points. Its count includes its share of the bonds, so a formally empty shell has one too.", "Energies are from the Fermi level, and states are counted down to −12 eV, or −17 for Pu 6d, In 5s and In 5p. A shell may have gaps between its marks, so its centre is a mean and needn't be a level. Weight in a distant band can pull a mark far out, and the centre too.", "In reality the 5f states of Pu are much changed by spin–orbit coupling and by correlation, which are left out, so their figures are only a rough guide.", "Densities of states are of both spins, and are converged to about 5%, except beside narrow peaks and in dips. Those at the Fermi level are averaged over about 0.1 eV, so beside a steep edge they take in its tail.", "The rest of the states lies in shells that aren't named, such as most elements' outer s, or in no orbital, as between the atoms. Most metals' empty p shells aren't projected on, so their neighbours' counts and shares take in part of that weight.", "The d shell of Pu is wide enough to take in part of the neighbours' states, so its weight in the filled states and at the Fermi level can be too high.", "These states are calculated without spin–orbit coupling, which would split In 5p and Pt 5d.", "The remaining notes are on the crystal's structure and ground state.", "A partly filled 5f shell has several states in r²SCAN, and a calculation can end in one that is up to 0.1 eV per atom above the lowest, with another gap and another ranking of the magnetic orders. In our tests, r²SCAN's volumes for metals with moments on plutonium ran from 6% too small to 10% too large.", "The ground state's moments on plutonium are the spins alone, without the orbital moments that spin–orbit coupling brings. The real moments on plutonium, and their order, may be quite different, and in many such metals they vanish.", "DFT can miss strong correlation in the 5f bands of plutonium, so the real states at the Fermi level may be quite different.", "r²SCAN can give a metal moments that are too large, or that the real one lacks, and can choose the wrong order."], "caution": "The crystal's structure or ground state is in some doubt; see the notes after the results.", "structure": {"cell": {"a": 7.629, "c": 4.008}, "sites": [["Pu", "3f", 0.4137, 0, 0], ["Pt", "1a", 0, 0, 0], ["Pt", "2d", "1/3", "2/3", 0.5], ["In", "3g", 0.7482, 0, 0.5]], "relaxed_in": "r²SCAN", "starting_structure": "a calculated one from the Open Quantum Materials Database"}, "values": {"filled_shells": {"Pu 6d": {"electrons_per_atom": 2.4, "centre_eV": -3.07, "lower_mark_eV": -6.4, "upper_mark_eV": -0.4}, "Pu 5f": {"electrons_per_atom": 5.4, "centre_eV": -1.05, "lower_mark_eV": -2.1, "upper_mark_eV": -0.4}, "Pt 5d": {"electrons_per_atom": 8.9, "centre_eV": -3.58, "lower_mark_eV": -4.5, "upper_mark_eV": -2.3}, "In 5s": {"electrons_per_atom": 1.0, "centre_eV": -5.9, "lower_mark_eV": -8.1, "upper_mark_eV": -1.8}, "In 5p": {"electrons_per_atom": 1.9, "centre_eV": -2.85, "lower_mark_eV": -6.0, "upper_mark_eV": -0.4}}, "states_at_the_fermi_level_per_eV_per_atom": 0.96, "mean_states_per_eV_per_atom_in_ranges_from_the_fermi_level": {"−1.5 to 0 eV": 1.42, "−0.3 to 0 eV": 0.81, "0 to 0.3 eV": 0.94, "0 to 1.5 eV": 0.81}, "shares_at_the_fermi_level_percent": {"Pu 5f": 53, "Pu 6d": 19, "In 5p": 16, "Pt 5d": 6, "In 5s": 1, "the rest": 5}, "states_at_the_fermi_level_per_eV_per_atom_of_its_element": {"Pu 6d": 0.56, "Pu 5f": 1.54, "Pt 5d": 0.16, "In 5s": 0.031, "In 5p": 0.45}}, "ground_state": {"method": "r²SCAN", "program": "our DFT code", "energy_above_hull_meV_per_atom": 0, "magnetic_order": "antiferromagnetic", "kind_of_order_is_decided_in_this_method": false}, "notes_on_the_results": {"notes": ["Within 1.5 eV of the Fermi level the density of states, per eV and atom and averaged over about 0.1 eV, is highest (2.32) at −1.25 eV. It stays above half of that from −1.63 to −1.07 eV, which reaches beyond those 1.5 eV. Within 1.5 eV of the Fermi level it is lowest (0.25) at +1.20 eV.", "The remaining notes are on the crystal's structure and ground state.", "The magnetic order is undecided, since the lowest states are too close to rank with confidence.", "In its magnetic order, a distortion shifts atoms by up to 0.01 Å, which is averaged out in the structure that is given."]}, "run_times": {"this_property": ["Our DFT code, r²SCAN single point with density of states (18 atoms, 180 k-points, 800-point k-mesh for the density of states, spin-polarised): 12 min on 16 vCPUs (Intel Xeon)."]}}